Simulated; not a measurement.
{"formula": "Sr3CoON2", "space_group": "P4/mmm", "property": "effective masses", "method": {"name": "r²SCAN without spin–orbit coupling or phonons, as the bare bands' conductivity masses, averaged over each edge's carriers at 300 K", "program": "The DFT code and BoltzTraP2 26.3.1", "known_error": "We have no test on magnets or on bands as narrow as its electrons', whose masses depend strongly on the functional, and whose real carriers often hop as small polarons."}, "notes": ["A carrier's mass is the harmonic mean over directions.", "The distance to the next band is the least at one k-point, among the states within 0.1 eV of the edge.", "The masses are averaged over magnetic domains.", "The moments are held in their order, which a real crystal may have lost at 300 K. Another order, even of nearly the same energy, can halve or double a heavy mass.", "Values are capped at 50 mₑ. A heavier mass is only rough, and the interpolation's noise can make it far too light.", "The remaining notes are on the crystal's structure and ground state.", "r²SCAN can choose the wrong magnetic order, or give one to a crystal that really has none."], "caution": "Some of these results are doubtful; see the notes after them.", "values": {"electron_mass_mₑ": 5.8, "electron_masses_by_direction_mₑ": {"in the ab plane": 3.8, "along c": "over 50"}, "electron_density_of_states_mass_mₑ": 7.6, "effective_density_of_conduction_states_at_300_K_per_cm3": 5.3e+20, "distance_to_the_next_conduction_band_of_its_spin_eV": 0.95, "hole_mass_mₑ": 0.59, "hole_masses_by_direction_mₑ": {"in the ab plane": 0.42, "along c": 2.6}, "hole_density_of_states_mass_mₑ": 0.71, "effective_density_of_valence_states_at_300_K_per_cm3": 1.5e+19, "distance_to_the_next_valence_band_of_its_spin_eV": 0.28}, "structure": {"cell": {"a": 3.778, "c": 8.893}, "sites": [["Sr", "1a", 0, 0, 0], ["Sr", "2h", 0.5, 0.5, 0.2824], ["Co", "1b", 0, 0, 0.5], ["O", "1c", 0.5, 0.5, 0], ["N", "2g", 0, 0, 0.3006]], "relaxed_in": "r²SCAN", "starting_structure": "a calculated one, made by putting other elements into a structure from the Materials Project or the Crystallography Open Database and relaxing it with the learned potential PET-OMat"}, "ground_state": {"method": "r²SCAN", "program": "dft", "energy_above_hull_meV_per_atom": 8, "magnetic_order": "antiferromagnetic"}, "notes_on_the_results": {"notes": ["Electrons: 3.84 mₑ in the ab plane and 16000 along c, with a harmonic mean of 5.76. Their density-of-states mass, with all bands and valleys, is 7.62 mₑ. At the edge's own wavevector, the next band of its spin lies 0.98 eV higher. Among the states within 0.1 eV of the edge, that vertical distance falls to about 0.95 eV.", "The gap of these bands, 0.56 eV, is well under HSE06's, 2.17, but HSE06 can overstate the gaps of such compounds, so either may be the nearer.", "The real crystal may be a metal, without these band edges.", "The magnetic cell is twice as large as the crystal's primitive cell. That folds the bands, so the next band can be the same one, brought from another wavevector.", "The remaining notes are on the crystal's structure and ground state.", "Without a U, the gap in r²SCAN of a compound with moments on an open d shell can be several times too narrow."]}, "run_times": {"this_property": ["r²SCAN single point with band energies, 6 runs (14 atoms, 400 k-points, spin-polarised): from 31 s (bands at 45 k-points) to 67 s (bands at 320 k-points) on 16 vCPUs, summing to 5.0 min.", "BoltzTraP2, band interpolation and Boltzmann transport (14 atoms, 6 bands, 360 irreducible k-points): 17 s on 4 vCPUs (AMD EPYC).", "Together these used 81 vCPU-minutes."]}}